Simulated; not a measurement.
{"material": "amorphous Si₆₅La₂₅Al₁₀ oxide", "family": "silicate glasses and oxynitrides", "design": {"base": "Si", "second": "La", "second_percent": 25, "third": "Al", "third_percent": 10, "fourth": null, "fourth_percent": 0, "nitrogen": 0}, "nominal_atomic_percent": {"Al": 3.54, "La": 8.85, "O": 64.6, "Si": 23.01}, "method": "One cell of this glass, which learned potentials quenched from the melt and DFT then relaxed. One cell's values scatter about the glass's. Springs kept the hot anions from pairing. So fast a quench leaves more disorder than a real glass has, and the composition may really crystallise or unmix. VASP then calculated the cells in r²SCAN+rVV10 at one k-point, without spin. A cell counts as relaxed if no force is over 0.15 eV/Å. A learned potential proposes how the ions follow a strain or a field, and directions in which it slides are pinned. That can leave one cell's modulus a fifth too high. The moduli are Voigt's averages, an upper bound. Neighbours are counted within 1.32 times the cation's usual distance to its three nearest anions, and their means are over the cations. The mean bond length averages each kind of bond's median. The formation energy is from the elements' crystals and molecules, whose runs had their own cutoff and k-meshes, with no correction. The electrons' responses are plain r²SCAN's. The spectrum is of independent electrons on a finer mesh, with the empty bands raised by HSE06's shift. Tauc's line is fitted where α is 30,000 to 200,000 per cm, and no gap is given where it ends well below the cells' lowest transitions. The index is at 633 nm, from ε∞ in a finite field, with that spectrum's dispersion.", "check_against_measurements": {"summary": "Against measurements on dense films and bulk glasses of oxides and oxynitrides, this method's mean error, and its root-mean-square error in a change, were: density 1% low and 5% (45 cases); Young's modulus 18% low and 21% (29 cases); index 1% high and 3% (34 cases); dielectric constant κ 3% low and 37% (76 cases); Tauc gap 13% low and 23% (31 cases, and 1 with no value). Over amorphous materials of all sorts, they were 1% high and 2% for 50 bond lengths, and 1% high and 13% for 53 coordination numbers. No formation energy or thermal conductivity was compared.", "properties": {"density": {"bar": "met", "least_change_taken_as_resolved": "12%"}, "Young's modulus": {"bar": "missed, with an error in a change of 21% (23% among films), against a bar of 11% and 64% for predicting no change", "least_change_taken_as_resolved": "26%"}, "refractive index": {"bar": "missed, with an error in a change of 4.1% among films, against a bar of 3.5% and 19% for predicting no change", "least_change_taken_as_resolved": "7%"}, "dielectric constant κ": {"bar": "missed, with an error in a change of 37% (45% among films), against a bar of 15% and 90% for predicting no change", "least_change_taken_as_resolved": "57%"}, "Tauc gap": {"bar": "missed, with an error in a change of 23%, against a bar of 9% and 39% for predicting no change", "least_change_taken_as_resolved": "26%"}, "mean bond length": {"bar": "missed, with an error in a change of 2.7% among films, against a bar of 2% and 22% for predicting no change", "least_change_taken_as_resolved": "4%"}, "mean coordination number": {"bar": "missed, with an error in a change of 13% (15% among films), against a bar of 10% and 69% for predicting no change", "least_change_taken_as_resolved": "17%"}}}, "atoms_in_the_cell": {"Al": 3, "La": 9, "O": 64, "Si": 23}, "density_g_per_cm3": 3.705, "youngs_modulus_gpa": 88.123, "mean_coordination": 5.114, "mean_bond_length_angstrom": 2.022, "formation_energy_ev_per_atom": -3.235, "static_dielectric_constant": 8.735, "refractive_index": 1.68, "tauc_gap_ev": 6.66, "bulk_modulus_gpa": 63.917, "shear_modulus_gpa": 34.688, "electronic_dielectric_constant": 2.782, "hse06_gap_between_levels_at_gamma_ev": 6.224, "failures": [], "structure_from_the_learned_potential": {"cubic_cell_side_angstrom": 11.036, "positions_angstrom": {"Al": [[3.754, 1.448, 1.083], [8.698, 1.163, 8.899], [5.945, 8.632, 4.886]], "La": [[1.445, 7.504, 2.11], [1.5, 3.482, 7.28], [9.965, 9.027, 10.665], [4.363, 0.714, 8.905], [6.099, 3.767, 0.012], [4.237, 5.886, 6.365], [2.745, 9.964, 5.443], [9.369, 8.006, 4.589], [2.317, 3.822, 3.545]], "O": [[2.13, 1.896, 1.844], [10.543, 4.564, 10.678], [7.135, 1.971, 0.677], [7.742, 8.716, 0.492], [1.45, 6.215, 9.751], [5.657, 2.488, 7.336], [2.981, 0.163, 10.856], [4.841, 9.741, 4.047], [4.463, 2.265, 10.682], [4.976, 4.65, 3.93], [7.833, 3.869, 6.739], [4.489, 0.099, 1.92], [3.193, 4.857, 8.454], [7.701, 0.183, 7.8], [10.674, 2.49, 1.15], [0.695, 2.673, 5.089], [0.303, 6.825, 4.111], [9.239, 4.559, 1.99], [8.359, 5.221, 4.455], [10.694, 6.985, 0.519], [0.851, 4.722, 1.988], [9.816, 0.764, 5.507], [8.798, 0.289, 10.467], [7.322, 9.063, 6.065], [0.517, 0.002, 0.877], [7.688, 2.571, 9.054], [5.53, 6.1, 1.667], [9.583, 9.582, 7.068], [5.441, 9.407, 8.838], [3.696, 7.306, 8.48], [2.528, 9.532, 2.986], [3.723, 6.288, 10.901], [7.031, 3.591, 2.832], [2.513, 7.646, 5.494], [7.814, 10.814, 1.909], [2.02, 1.565, 8.571], [1.838, 5.215, 5.565], [9.589, 8.81, 2.277], [5.845, 7.67, 10.494], [6.436, 6.018, 6.17], [5.647, 2.218, 4.659], [10.7, 4.682, 7.734], [6.347, 10.624, 10.67], [6.161, 4.599, 8.841], [7.867, 8.892, 8.942], [0.837, 10.971, 6.919], [0.05, 0.999, 3.238], [3.127, 9.84, 7.907], [8.913, 6.369, 6.671], [5.212, 7.142, 4.2], [3.163, 6.03, 2.857], [0.275, 7.095, 6.727], [4.813, 8.451, 6.43], [1.554, 8.813, 0.171], [4.362, 8.426, 1.554], [10.07, 6.803, 9.087], [3.607, 3.354, 5.865], [4.526, 2.832, 2.233], [10.373, 1.404, 8.425], [0.078, 9.527, 4.957], [9.292, 2.809, 3.993], [7.287, 8.631, 3.408], [4.063, 0.778, 6.335], [0.737, 10.441, 9.496]], "Si": [[4.863, 7.203, 0.616], [4.718, 2.187, 6.008], [3.025, 6.124, 9.417], [10.971, 6.069, 10.277], [10.264, 6.179, 7.568], [0.605, 1.344, 1.763], [10.49, 1.845, 4.491], [1.228, 6.708, 5.441], [7.956, 9.683, 7.437], [1.64, 10.365, 10.902], [10.623, 4.11, 1.214], [8.51, 4.029, 3.329], [7.51, 0.466, 0.459], [0.742, 0.621, 8.418], [4.749, 6.085, 3.134], [4.279, 8.744, 7.93], [10.555, 10.484, 6.099], [6.85, 3.446, 7.986], [8.025, 9.207, 2.073], [6.617, 9.076, 10.081], [4.092, 9.754, 2.587], [7.824, 5.315, 6.03], [5.569, 3.2, 3.394]]}}, "structure_relaxed_by_dft": {"cubic_cell_side_angstrom": 11.038, "positions_angstrom": {"Al": [[3.755, 1.444, 1.088], [8.702, 1.161, 8.906], [5.943, 8.638, 4.897]], "La": [[1.441, 7.525, 2.131], [1.502, 3.478, 7.266], [9.962, 9.037, 10.674], [4.367, 0.715, 8.908], [6.077, 3.781, 0.019], [4.221, 5.912, 6.352], [2.747, 9.959, 5.45], [9.354, 8.005, 4.595], [2.337, 3.818, 3.538]], "O": [[2.136, 1.871, 1.865], [10.556, 4.579, 10.686], [7.128, 1.983, 0.684], [7.734, 8.723, 0.491], [1.454, 6.233, 9.756], [5.656, 2.501, 7.347], [2.99, 0.162, 10.861], [4.838, 9.737, 4.049], [4.45, 2.268, 10.688], [4.978, 4.652, 3.922], [7.831, 3.879, 6.745], [4.503, 0.099, 1.917], [3.181, 4.862, 8.439], [7.703, 0.181, 7.807], [10.693, 2.485, 1.14], [0.714, 2.654, 5.072], [0.277, 6.817, 4.121], [9.257, 4.562, 1.991], [8.361, 5.235, 4.456], [10.703, 7.009, 0.52], [0.868, 4.719, 1.992], [9.821, 0.766, 5.518], [8.798, 0.291, 10.476], [7.311, 9.052, 6.08], [0.527, 11.021, 0.874], [7.693, 2.569, 9.057], [5.539, 6.107, 1.668], [9.582, 9.578, 7.061], [5.447, 9.411, 8.842], [3.689, 7.316, 8.484], [2.528, 9.546, 2.981], [3.742, 6.268, 10.891], [7.039, 3.601, 2.83], [2.505, 7.645, 5.474], [7.809, 10.817, 1.912], [2.023, 1.563, 8.568], [1.836, 5.21, 5.56], [9.589, 8.809, 2.269], [5.843, 7.676, 10.494], [6.429, 6.026, 6.166], [5.67, 2.224, 4.667], [10.7, 4.679, 7.722], [6.344, 10.633, 10.672], [6.169, 4.608, 8.86], [7.875, 8.893, 8.949], [0.84, 10.961, 6.92], [0.017, 0.983, 3.227], [3.124, 9.848, 7.922], [8.908, 6.38, 6.675], [5.22, 7.151, 4.203], [3.167, 6.043, 2.858], [0.279, 7.098, 6.738], [4.8, 8.46, 6.431], [1.588, 8.801, 0.17], [4.366, 8.43, 1.553], [10.07, 6.808, 9.09], [3.618, 3.37, 5.858], [4.528, 2.821, 2.241], [10.377, 1.385, 8.431], [0.077, 9.521, 4.951], [9.296, 2.821, 4.008], [7.29, 8.636, 3.419], [4.058, 0.787, 6.324], [0.745, 10.431, 9.499]], "Si": [[4.863, 7.204, 0.614], [4.73, 2.198, 6.011], [3.024, 6.127, 9.411], [10.977, 6.085, 10.282], [10.262, 6.182, 7.571], [0.604, 1.327, 1.765], [10.488, 1.84, 4.487], [1.216, 6.704, 5.441], [7.956, 9.68, 7.442], [1.656, 10.353, 10.901], [10.64, 4.107, 1.216], [8.52, 4.04, 3.33], [7.505, 0.476, 0.465], [0.748, 0.61, 8.42], [4.756, 6.093, 3.138], [4.277, 8.75, 7.937], [10.558, 10.481, 6.096], [6.855, 3.452, 7.997], [8.023, 9.212, 2.079], [6.622, 9.082, 10.09], [4.095, 9.759, 2.585], [7.819, 5.325, 6.031], [5.581, 3.199, 3.393]]}}, "run_times": ["melt and quench on the learned potential PET-MAD-S 1.6 (with VASP's single points, to correct its pressure), 6 runs (99 to 104 atoms): 6,785 to 9,303 s each on 4 vCPUs (AMD EPYC).", "r²SCAN+rVV10 relaxation in VASP, 6 runs (99 to 104 atoms): 348 to 757 s each on 16 vCPUs (AMD EPYC, Intel Xeon).", "r²SCAN response to a field in VASP, 4 runs (99 to 104 atoms): 1,178 to 3,830 s each on 16 vCPUs (AMD EPYC, Intel Xeon).", "r²SCAN+rVV10 force constants in VASP, 4 runs (99 to 104 atoms): 703 to 1,180 s each on 16 vCPUs (AMD EPYC, Intel Xeon).", "r²SCAN+rVV10 elastic constants in VASP, 6 runs (99 to 104 atoms): 1,162 to 1,657 s each on 16 vCPUs (AMD EPYC, Intel Xeon).", "HSE06 levels in VASP, 4 runs (99 to 104 atoms): 199 to 418 s each on 16 vCPUs (AMD EPYC, Intel Xeon).", "r²SCAN optical spectrum in VASP, 4 runs (99 to 104 atoms): 700 to 1,193 s each on 16 vCPUs (AMD EPYC, Intel Xeon).", "r²SCAN response to a field in VASP (again, by damped steps, as the Born charges had missed their sum rule) (104 atoms): 1,356 s on 16 vCPUs (Intel Xeon)."]}